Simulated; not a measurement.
{"formula": "LiGaS2", "space_group": "Pna2_1", "property": "relaxed structure and ground state", "method": {"name": "vdW-DF2", "program": "VASP 6.6.1", "in_general": "The crystal is relaxed with density functional theory in VASP, a plane-wave PAW code, using vdW-DF2, a nonlocal van der Waals functional, with spin. DFT starts from a learned potential's guess (PET-MAD or PET-OMat) where that lies near the starting structure, and from the starting structure too where the guess goes far. A few collinear magnetic orders are tried wherever a moment survives, and the relaxation keeps the starting symmetry unless such an order lowers it. All this is at 0 K, for perfectly ordered crystals, without zero-point energy, spin–orbit coupling or a Hubbard U. VASP gives the energies, forces and stresses, and our own optimiser moves the atoms and the cell, with the stress corrected for the finite cutoff."}, "values": {"volume_Å3_per_atom": 21.39, "density_g_per_cm3": 2.73, "formation_energy_eV_per_atom": -1.155, "band_gap_eV": 2.46, "least_direct_gap_eV": 2.46, "magnetic_order": "none"}, "structure": {"cell": {"a": 6.705, "b": 7.965, "c": 6.408}, "sites": [["Li", "4a", 0.0863, 0.1236, 0], ["Ga", "4a", 0.0756, 0.6258, 0.002], ["S", "4a", 0.0714, 0.6199, 0.3709], ["S", "4a", 0.0912, 0.1317, 0.3837]], "relaxed_in": "vdW-DF2", "starting_structure": "a measured one from the Crystallography Open Database", "before_relaxation": {"space_group": "Pna2_1", "cell": {"a": 6.513, "b": 7.863, "c": 6.218}, "sites": [["Li", "4a", 0.083, 0.123, 0], ["Ga", "4a", 0.0735, 0.626, 0.0068], ["S", "4a", 0.0662, 0.6164, 0.3734], ["S", "4a", 0.0944, 0.1367, 0.392]]}}, "measured": ["Measured at an unlisted temperature: a = 6.513 Å, b = 7.863 Å and c = 6.218 Å (Isaenko et al., Crystal Research and Technology 38, 379, 2003; COD 1531588). The relaxed volume is 7.5% larger. In the measured cell, the relaxed fractional coordinates put every atom within 0.06 Å of its measured place."], "notes_on_the_results": {"notes": ["Relaxed LiGaS₂: space group Pna2_1, 16 atoms in the primitive cell, 21.39 Å³ per atom, 2.73 g/cm³", "Neighbours: Li has 4 S (2 at 2.44, 1 at 2.46 and 1 at 2.47 Å) [LiS₄ tetrahedron]. Ga has 4 S (1 at 2.35 and 3 at 2.36 Å) [GaS₄ tetrahedron]. S1 has 2 Ga at 2.35 and 2.36 Å and 2 Li at 2.44 Å. S2 has 2 Ga at 2.36 Å and 2 Li at 2.46 and 2.47 Å. The shortest Li–Ga distance is 3.84 Å, Ga–Ga 3.89 Å and Li–Li 3.91 Å.", "Formation energy: −1.155 eV per atom, from bcc Li (space group Im-3m), α-Ga (space group Cmce) and orthorhombic S₈ (space group Fddd).", "Magnetism: no moments survive from a start with parallel spins.", "Band gap (vdW-DF2): 2.46 eV, direct, at Γ."]}, "run_times": {"this_calculation": ["VASP, vdW-DF2 single point, 2 runs (16 atoms): 42 s (3×3×3 k-mesh, spin-polarised, light settings) and 56 s (72 k-points) on 32 vCPUs (AMD EPYC).", "The learned potential PET-OMat, finite-difference Hessian to precondition DFT's relaxation (16 atoms): 11 s on 4 vCPUs (AMD EPYC).", "VASP, vdW-DF2 relaxation (16 atoms, 3×3×3 k-mesh, 3 steps): 76 s on 32 vCPUs (AMD EPYC).", "VASP, vdW-DF2 single point with band energies (16 atoms, 36 k-points, bands at 59 k-points): 1.7 min on 32 vCPUs (AMD EPYC).", "Together these used 2.5 vCPU-hours."]}}